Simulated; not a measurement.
{"formula": "In2Te2S", "space_group": "I4_1md", "property": "band gap under pressure", "method": {"name": "r²SCAN+rVV10, from cells of slightly less and more volume with the shape and atoms relaxed, at 0 K", "program": "dft", "known_error": "In our tests of r²SCAN on nine mostly stiff crystals without moments, the gap's dE/d ln V was on average 1.0 eV from the measured one and its dE/dP 7 meV per GPa, though a soft crystal's error per GPa can be many times that."}, "notes": ["The slopes leave out spin–orbit coupling, which can change them.", "The remaining notes are on the crystal's structure and ground state.", "The gap in r²SCAN+rVV10 is typically 20 to 30% too narrow, by our tests."], "caution": "Some of these results are doubtful; see the notes after them.", "structure": {"cell": {"a": 7.837, "c": 12.942}, "sites": [["In", "8b", 0, 0.2445, 0], ["Te", "8b", 0, 0.2363, 0.2163], ["S", "4a", 0, 0, 0.6443]], "relaxed_in": "r²SCAN+rVV10", "starting_structure": "a calculated one from the Alexandria database"}, "values": {"gap_slope_with_pressure_meV_per_GPa": null, "gap_slope_with_log_volume_eV": null, "least_direct_gap_slope_with_log_volume_eV": null, "hydrostatic_bulk_modulus_GPa": 16.5}, "ground_state": {"method": "r²SCAN+rVV10", "program": "dft", "energy_above_hull_meV_per_atom": 126, "band_gap_eV": 1.47, "band_gap_with_spin_orbit_eV": 1.39, "magnetic_order": "none"}, "notes_on_the_results": {"notes": ["With 2% less and more volume (steps of 0.02 in ln V), and the shape and atoms relaxed, the pressure changes by +0.34 and −0.32 GPa, which is a bulk modulus of 16.5 GPa. Each 1% of volume changes a by 0.23% and c by 0.53%.", "The r²SCAN+rVV10 gap changes by −3 meV when squeezed and by −11 meV when stretched. Those make no single slope. The squeezed side alone gives a dE/d ln V of 0.15 eV and the stretched side −0.55, and neither counts as a result.", "The least direct gap changes by −3 meV when squeezed and by −11 meV when stretched. Those make no single slope. The squeezed side alone gives a dE/d ln V of 0.15 eV and the stretched side −0.55, and neither counts as a result.", "In this method a strain lowers the structure's energy, so it is mechanically unstable, and these results are for it with its symmetry kept.", "The remaining notes are on the crystal's structure and ground state.", "Another structure of this formula, one from Alexandria in space group C2/m, lies 61 meV per atom below the crystal."]}, "run_times": {"this_property": ["r²SCAN+rVV10 relaxation in a fixed cell, 5 runs (10 atoms, 5×5×5 k-mesh): from 11 s (1 step) to 30 s (6 steps) on 16 vCPUs (AMD EPYC), summing to 1.8 min.", "r²SCAN+rVV10 single point with band energies, 3 runs (10 atoms, 3×3×3 k-mesh, bands at 32 k-points): 24 to 26 s each on 4 vCPUs (AMD EPYC), summing to 74 s.", "Together these used 34 vCPU-minutes."]}}